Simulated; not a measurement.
{"formula": "MoI2", "space_group": "Cmce", "property": "relaxed structure and ground state", "method": {"name": "PBE0", "program": "dft", "in_general": "The crystal is relaxed with density functional theory in a plane-wave PAW code, using PBE0, a hybrid functional with a quarter of exact exchange, with spin. DFT starts from a learned potential's guess (PET-MAD or PET-OMat) where that lies near the starting structure, and from the starting structure too where the guess goes far. A few collinear magnetic orders are tried wherever a moment survives, and the relaxation keeps the starting symmetry unless such an order lowers it. All this is at 0 K, for perfectly ordered crystals, without zero-point energy, spin–orbit coupling, a Hubbard U or long-range dispersion forces. Here r²SCAN relaxes each crystal first and searches its magnetic orders. PBE0 then relaxes it again on a coarser k-mesh, and its energy is corrected to the usual mesh by the change that r²SCAN shows between the two. In HSE06, where we tested it, that leaves an error of about 2 meV per atom in an insulator, and up to 20 in a metal. Where both functionals give a crystal no moments and a gap of over 0.15 eV, and r²SCAN shows that the coarser mesh displaces its structure, that is corrected in the same way.", "caveats": ["Here k is in the reciprocal axes of the conventional cell. PBE0 is meant for wide gaps. In our tests, those that it put under 5 eV were 0.5 eV too wide on average, though ZnO's and AgCl's were a little too narrow.", "Spin–orbit coupling, which is left out, may narrow this gap. In our tests on 207 iodides, pooled over methods from PBE and r²SCAN to hybrids and G₀W₀, it took 0.2 eV off the gap in the median, and up to 0.5."]}, "structure": {"cell": {"a": 17.415, "b": 12.779, "c": 12.772}, "sites": [["Mo", "8d", 0.1074, 0, 0], ["Mo", "8f", 0, 0.0687, 0.1293], ["Mo", "8f", 0, 0.1293, 0.9313], ["I", "8d", 0.27, 0, 0], ["I", "8f", 0, 0.1608, 0.3392], ["I", "16g", 0.1121, 0.0638, 0.7925], ["I", "16g", 0.1122, 0.2073, 0.0638]], "relaxed_in": "PBE0", "starting_structure": "a measured one from the Crystallography Open Database", "before_relaxation": {"space_group": "Cmce", "cell": {"a": 15.803, "b": 12.562, "c": 12.562}, "sites": [["Mo", "8d", 0.1193, 0, 0], ["Mo", "8f", 0, 0.0654, 0.1356], ["Mo", "8f", 0, 0.1357, 0.9347], ["I", "8d", 0.2968, 0, 0], ["I", "8f", 0, 0.1505, 0.3492], ["I", "16g", 0.1233, 0.0736, 0.7915], ["I", "16g", 0.1237, 0.2086, 0.0733]]}}, "values": {"volume_Å3_per_atom": 39.48, "density_g_per_cm3": 4.9, "formation_energy_eV_per_atom": -0.52, "band_gap_eV": 3.36, "least_direct_gap_eV": 3.36, "magnetic_order": "none"}, "measured": ["Measured at an unlisted temperature: a = 15.803 Å, b = 12.562 Å and c = 12.562 Å (Zhurnal Neorganicheskoi Khimii 26, 1964, 1981; COD 1529547). The relaxed volume is 14.0% larger. In the measured cell, the relaxed fractional coordinates put the farthest atom 0.42 Å from its measured place."], "notes_on_the_results": {"notes": ["Relaxed MoI₂: space group Cmce, 36 atoms in the primitive cell, 39.48 Å³ per atom, 4.90 g/cm³", "Neighbours: Mo1, Mo2 and Mo3 have 4 Mo at 2.64 to 2.65 Å and 5 I at 2.77 to 2.93 Å. I1 has 1 Mo at 2.83 Å. I2 has 2 Mo at 2.93 Å (137° apart). I3 and I4 have 3 Mo at 2.77 Å.", "The strongest bonds, judged by their lengths, form layers, and the shortest contact between those is I–I at 4.34 Å.", "DFT ends in this structure both from the starting structure and from a learned potential's guess. Those two relaxations were in r²SCAN, from whose result PBE0 went on.", "Formation energy: −0.520 eV per atom, from bcc Mo (space group Im-3m) and solid I₂ (space group Cmce).", "Magnetism: no moments.", "r²SCAN had relaxed the crystal to 37.90 Å³ per atom.", "Band gap (PBE0): 3.36 eV, direct, at a point near k = (0, 0.35, 0.3). The conduction bands are as low at Γ, to within 0.01 eV. Spin–orbit coupling, which is left out, may narrow this gap. In our tests on 207 iodides, pooled over methods from PBE and r²SCAN to hybrids and G₀W₀, it took 0.2 eV off the gap in the median, and up to 0.5. On this structure r²SCAN's gap is 2.00 eV, and direct, at a point near k = (0, 0.5, 0.44). Here k is in the reciprocal axes of the conventional cell. PBE0 is meant for wide gaps. In our tests, those that it put under 5 eV were 0.5 eV too wide on average, though ZnO's and AgCl's were a little too narrow."]}, "run_times": {"this_calculation": ["The learned potential PET-MAD, first guess at the structure, which DFT may not use (36 atoms): 13 s on 4 vCPUs (Intel Xeon).", "r²SCAN single point, 3 runs (36 atoms): from 17 s (32 k-points) to 21 s (8 k-points, spin-polarised) on 16 vCPUs (AMD EPYC), summing to 58 s.", "r²SCAN single point (36 atoms, 4 k-points): 46 s on 4 vCPUs (Intel Xeon).", "r²SCAN relaxation, 3 runs (36 atoms): from 23 s (32 k-points, 2 steps) to 35 s (8 k-points, 6 steps) on 16 vCPUs, summing to 86 s.", "PBE0 relaxation (36 atoms, 4 k-points, 6 steps): 2.2 min on 32 vCPUs (Intel Xeon).", "r²SCAN single point with band energies, 6 runs (36 atoms, 8 k-points): from 15 s (bands at 10 k-points) to 31 s (bands at 28 k-points) on 16 vCPUs (AMD EPYC), summing to 2.5 min.", "PBE0 single point with band energies (36 atoms, 4 k-points, bands at 3 k-points): 60 s on 32 vCPUs (AMD EPYC).", "Together these used 3.1 vCPU-hours."]}}